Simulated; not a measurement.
{"formula": "AgAu3S2", "space_group": "R-3m", "property": "large polarons", "method": {"name": "r²SCAN+rVV10, by Fröhlich's model and Feynman's solution of it, from the band masses, the Born charges and the vibrations at Γ, with the response to a field in r²SCAN", "program": "dft", "known_error": "In our tests on six simple semiconductors and halides, the electrons' coupling lay within 20% of the value that follows from measurements in five (listed by Devreese, arXiv:cond-mat/0004497) and was half of it in CuCl (whose measured phonon we took from memory), and holes, edges of d or f bands and compounds of Pb, Bi or Po weren't tested."}, "notes": ["Spin–orbit coupling is left out. Where an edge is made of the levels of Au, other than s levels, it can change that carrier's mass severalfold, and the other values change with the mass.", "Masses are in electron masses, at the polar phonons' energy from each band edge, and α is the Fröhlich coupling. The model leaves out short-range forces, which can trap a carrier whatever its α.", "Here k is in the reciprocal vectors of the cell that is given.", "The remaining notes are on the crystal's structure and ground state.", "r²SCAN+rVV10 puts Cu's and Ag's filled d levels too high, so such a compound's gap is typically 0.6 to 1.1 eV too narrow, and can close.", "With spin–orbit coupling a gap in r²SCAN+rVV10 is usually too narrow, so it needn't be nearer the real one than the gap without."], "caution": "Some of these results are doubtful; see the notes after them.", "values": {"electron_frohlich_coupling": null, "electron_polaron_binding_meV": null, "electron_polaron_mass_m_e": null, "hole_frohlich_coupling": null, "hole_polaron_binding_meV": null, "hole_polaron_mass_m_e": null, "mean_longitudinal_polar_phonon_meV": null}, "structure": {"cell": {"a": 6.432, "c": 11.387}, "sites": [["Ag", "3a", 0, 0, 0], ["Au", "9e", 0.5, 0, 0], ["S", "6c", 0, 0, 0.2143]], "relaxed_in": "r²SCAN+rVV10", "starting_structure": "a calculated one, made by putting other elements into a structure from the Materials Project or the Crystallography Open Database and relaxing it with the learned potential PET-OMat"}, "ground_state": {"method": "r²SCAN+rVV10", "program": "dft", "energy_above_hull_meV_per_atom": 34, "magnetic_order": "none"}, "notes_on_the_results": {"notes": ["A polar vibration is so soft that the coupling depends on small errors in the forces. The lowest polar one lies at 8i cm⁻¹, and its kinetic energy is 81% Ag and 18% Au. Adding (2.5 meV)² to the square of each vibration's energy changes the coupling by more than our limit of 8%.", "ε∞ is 7.90 and ε₀ is too large to be sure of, and 1/ε∞ − 1/ε₀, as a mean over directions, is 0.144. The longitudinal polar modes that screen most lie between 1 and 3 meV. Of all this, only ε∞ counts as a value.", "Electrons, at a point near k = (0, 0.1, 0.11): the conductivity mass is 0.31, and α uses ⟨√m⟩² = 0.32. Summed over the polar modes, α is 6.08, and with a mean phonon of 3 meV the length √(ħ/2mω) is 67.1 Å. The polaron is bound by 18.0 meV, and its mass is 2.4. The polaron's binding and mass are unsure, since so strongly coupled a carrier may well trap itself and hop, which a large polaron's model doesn't describe. None of these numbers for the electrons counts as a value, since they rest on that soft vibration.", "Holes, at Γ: the conductivity mass is 0.56, and α uses ⟨√m⟩² = 0.58, over 2 bands. Summed over the polar modes, α is 8.83, and with a mean phonon of 2 meV the length √(ħ/2mω) is 52.4 Å. The polaron is bound by 26.9 meV, and its mass is 120. With the band's anisotropy, the coupling is taken to add to the polaron's mass as α = 11.41 would in a round band. The bands' mixing, which is left out, would make the polaron heavier. By direction and band, the masses run from about 0.20 to 4.9 or more, so one mass stands for them only roughly. The polaron's binding and mass are unsure, since so strongly coupled a carrier may well trap itself and hop, which a large polaron's model doesn't describe. Another valley at the zone-boundary point k = (0, 0, 1.5), 0.12 eV further from the gap, is left out. None of these numbers for the holes counts as a value, since they rest on that soft vibration.", "The lowest vibration at Γ, at 8i cm⁻¹, is too near zero to tell whether the crystal would distort.", "The remaining notes are on the crystal's structure and ground state.", "The crystal's relaxation moved far from the starting structure."]}, "run_times": {"this_property": ["r²SCAN+rVV10 finite-difference Γ-point phonons with their ground state (6 atoms, 5×5×5 k-mesh): 19 s on 16 vCPUs (AMD EPYC).", "r²SCAN DFPT permittivity and Born charges with their ground state (6 atoms, 5×5×5 k-mesh, further k-points of its own for the field's response): 45 s on 4 vCPUs (AMD EPYC).", "r²SCAN+rVV10 single point with band energies (6 atoms, 72 k-points, bands at 197 k-points): 9 s on 16 vCPUs (AMD EPYC).", "r²SCAN+rVV10 single point with band energies, 4 runs (6 atoms, 72 k-points): from 5 s (bands at 1 k-point) to 10 s (bands at 56 k-points) on 4 vCPUs (AMD EPYC), summing to 25 s.", "Together these used 12 vCPU-minutes."]}}